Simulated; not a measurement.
{"fragment": "TiNI2", "formula": "TiNI2", "face": "TiN(100)", "about": "Part of a network of reactions for the thermal atomic layer deposition of TiN on itself. The slab was cut from the crystal at rev-vdW-DF2's lattice (a = 4.230 Å), and is 6.4 Å thick, with its lowest 50% of atoms held and N and Ti outermost. In rev-vdW-DF2 it had the lowest surface energy of 6 endings with the film's own formula, of 6 low-index faces that aren't polar, each in its smallest cell. In rev-vdW-DF2's tests of this slab with Cl, CO and an adatom, a finer k-mesh than the energies' moved an energy of adsorption by up to 0.03 eV (1.4%), a wider cell (where the site was the same) by 0.010 eV (0.5%), and more held layers by 0.12 eV (6.2%), where the percentages are of those energies' mean size. Its low work function can bring the program's warning of density in the vacuum, but 7.5 Å more vacuum moved the energies of NH₃, NH₂ and Br by under 0.001 eV (0.1% of their binding). Vibrations are taken on a rigid slab, so by the reduced mass the stretch of a bond to one of its N, other than H's, can be a quarter or more too low.", "method": "Plane-wave PAW DFT. rev-vdW-DF2 made the structures and vibrations, from starts that learned potentials proposed, and r²SCAN+rVV10, optB88-vdW and RPBE are single points on those structures. optB88-vdW is close kin to rev-vdW-DF2, so their agreement shows little, and RPBE has no dispersion, so it binds large fragments too weakly. A star marks what is adsorbed. Each fragment is alone in its cell on a clean face, where a film that grows is crowded and rough. Energies are electronic, with no zero-point energy unless they say so. The slab is Ti48N48, with its lowest 48 atoms held, in a cell of 1.07 nm² by 22.5 Å, with a dipole correction. Its k-mesh is 2×2 shifted for structures and 3×3 for energies, which are extrapolated from a Gaussian smearing of 0.2 eV. Each energy had a search for lower electronic states. rev-vdW-DF2's also tested for a magnet, and the other methods have spin only where it found one. Free molecules and solids were relaxed in rev-vdW-DF2 too, in cells and meshes of their own, and each method has one cutoff for them and the slab. Atoms count as bonded within 1.22 times the sum of their covalent radii plus 0.1 Å, and hollows of different stacking aren't told apart. Wavenumbers are with the slab held still, so by the reduced mass the stretch of a bond to one of its atoms is too low, by up to about half where that atom is much the lighter.", "search": "The learned potential PET-MAD relaxed 112 starts, which were made by docking it at random sites. It then tried 64 changes to the lowest. Another learned potential relaxed 144 more starts. DFT relaxed 2 of the proposed structures.", "known_errors": ["Against 9 binding energies of H, O and small molecules on Ru, Rh and Ir, derived from measurements, the mean absolute error was 0.33 eV (29% of the mean size) in rev-vdW-DF2, 0.49 (43%) in r²SCAN+rVV10, 0.33 (29%) in optB88-vdW and 0.29 (25%) in RPBE. In rev-vdW-DF2, all of them were too strong. RPBE's error is mostly that of NH₃ and two alkanes, which it binds too weakly or not at all. In rev-vdW-DF2, 7 differences between them of over 0.2 eV (0.61 on average) were 25% off, and 100% had the right sign. So rev-vdW-DF2 missed our pass mark (0.2 eV and 25%, with differences under 50% off and 85% right in sign). Trends between faces are barely tested. No measured case had a halogen, a precursor or a large ligand, or was on Mo or a compound.", "In all 26 whole reactions that were checked against tabulated enthalpies (of metal halides, carbonyls and RuO₄), all four methods put the way from the gaseous precursor to the film too far uphill, by a mean 1.6 to 1.9 eV a molecule (47% to 57% of the mean size). Their spread doesn't show this error, and how it's shared among the steps is unknown.", "A random 75 early fragments were searched again, about three times as hard and from another seed. In rev-vdW-DF2 that found a state over 0.1 eV lower (3% of a mean formation energy) in 6 of them, by at most 0.8 eV. The larger ones among them had had about 50 to 65 starts on PET-MAD, where later ones have 112."], "formation_energy_eV": {"reaction": "Ti(solid) + 2 HI(g) + NH3(g) → TiNI2* + 2.5 H2(g)", "rev-vdW-DF2": -4.63, "r²SCAN+rVV10": -5.15, "optB88-vdW": -5.02, "RPBE": -3.38, "range": "1.77 eV, 39% of their mean size (0.52 eV without RPBE)", "signs": "agree"}, "in_rev-vdW-DF2": {"bonded": "Ti to 1 N and 4 Ti; I to 1 Ti (×2); N to 1 Ti", "bonds_to_the_slab_Å": {"Ti1–N(s)": [2.0], "Ti1–Ti(s)": [2.75, 3.11, 3.11, 3.35], "I2–Ti(s)": [3.03], "I3–Ti(s)": [3.04], "N4–Ti(s)": [1.89]}, "own_bonds_Å": {"Ti1–I2": 2.71, "Ti1–I3": 2.71, "Ti1–N4": 1.72}, "bader_charge_e": -0.7, "bader_charges_e": {"Ti1": 1.59, "I2": -0.58, "I3": -0.58, "N4": -1.14}, "work_function_eV": {"clean": 3.17, "with_it": 4.32}, "d_band_centre_of_the_bonded_atoms_when_clean_eV": 0.79, "largest_move_of_a_slab_atom_Å": 0.32, "wavenumbers_cm-1": "31 36 53 67 76 113 189 230 304 310 568 841", "structure_Å": "Ti1 0.00 0.00 2.12; I2 1.13 -2.32 2.94; I3 0.14 2.57 2.94; N4 -1.68 -0.34 2.03; Ti(s) -0.14 2.22 -0.06; Ti(s) 2.42 0.49 -0.14; Ti(s) -1.89 -0.38 0.15; Ti(s) 0.72 -2.10 -0.06; N(s) 0.29 0.06 0.14"}, "run_times": ["a search for a fragment's poses with the learned potential PET-MAD (100 atoms): 353 s on 16 vCPUs (AMD EPYC).", "relaxations with a learned potential, and not DFT (100 atoms): 20 s on one shared H100.", "rev-vdW-DF2 relaxation of a slab, 3 runs (96 to 100 atoms): 72 to 155 s each on 16 vCPUs (AMD EPYC, Intel Xeon).", "rev-vdW-DF2 single point on a slab, with a search for lower electronic states, 3 runs (96 to 100 atoms): 50 to 317 s each on 16 vCPUs (AMD EPYC, Intel Xeon).", "r²SCAN+rVV10 single point on a slab, with a search for lower electronic states, 2 runs (96 to 100 atoms): 131 to 389 s each on 16 vCPUs (AMD EPYC, Intel Xeon).", "optB88-vdW single point on a slab, with a search for lower electronic states, 2 runs (96 to 100 atoms): 58 to 105 s each on 16 vCPUs (AMD EPYC, Intel Xeon).", "RPBE single point on a slab, with a search for lower electronic states, 2 runs (96 to 100 atoms): 47 to 58 s each on 16 vCPUs (AMD EPYC, Intel Xeon).", "rev-vdW-DF2 force constants of an adsorbate by finite differences in the DFT code (100 atoms): 299 s on 16 vCPUs (AMD EPYC)."]}